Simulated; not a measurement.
{"material": "amorphous SiO₂/largely crystalline HfO₂ with an oxide layer of In", "family": "dipole layers between amorphous silica and largely crystalline hafnia", "design": {"dopant": "In", "codopant": null, "share": 50}, "added_cations_1e14_per_cm2": {"In": 7.26}, "method": "Learned potentials made this structure. NEP89 quenched the two films, and PET-MAD relaxed them, and then, with every mass set to 25 u, melted the middle of the stack at 5000 K, held it at 3200 K for 4.5 ps, cooled it to 1400 K in 9 ps and then to 100 K, and relaxed it. r²SCAN at 500 eV (PAW, Γ point, dipole correction) then relaxed it for up to 12 steps, towards 0.12 eV/Å. Atoms tagged 0 stayed where the potentials put them, and those tagged 2 moved as one body. The undoped stacks' and crystalline oxides' values were calculated beforehand in the DFT code, with the same PAW files. A threshold shift is the vacuum step of a blank, which is the same stack with a layer of HfO₂, less this stack's.", "check_against_measurements": "This method missed its check: for six elements, differences between mean shifts were 0.32 V off, where 0.25 was allowed and predicting no change gives 0.44. That supports a large change's direction, and not its size. The other quantities are unchecked. No measured shift was compared for In.", "limits": "There is no silicon channel, gate metal or fixed charge, and the layer was put at the interface by hand. The potentials have no explicit long-range electrostatics. PET-MAD's energies favour large dipoles more than r²SCAN's do, so it probably exaggerates differences between layers. The slab's free faces can set its gap. The melt's height is fixed by an assumed volume for each oxide, which the added thickness mostly repeats.", "note": "This is one small glass. Its step scatters from glass to glass by 0.6 to 1.2 V, depending on the layer, so only the mean of many is a prediction. A state's shares are as the DFT code divides it among the atoms, and another division would give other shares.", "zero_of_the_shifts": "The blank only adds HfO₂ to HfO₂, which should shift nothing, yet its vacuum step lies 0.26 ± 0.05 V from that of the stack with no layer, for an unknown cause. So the zero of these shifts is unsure by about that much, and those from the blank were mostly more negative than the measured ones. This layer's mean shift is negative from the blank and positive from the stack with no layer, so the calculation doesn't show which way it moves a threshold.", "threshold_shift_of_all_cells_V": {"mean": -0.026, "standard_error": 0.066, "cells": 124, "mean_from_the_stack_with_no_layer": 0.25}, "r2SCAN": {"vacuum_step_hafnia_less_silica_eV": -1.276, "slab_gap_eV": 2.906, "highest_filled_state_shares": {"O": 0.96, "Si": 0.01, "Hf": 0.02, "In": 0.01}, "lowest_empty_state_shares": {"O": 0.54, "Si": 0.02, "Hf": 0.06, "In": 0.38}, "threshold_shift_V": -0.426, "largest_force_left_eV_per_angstrom": 0.094, "dopants": {"In": {"effective_coordination_number": 4.83, "oxygen_bond_angstrom": 2.148, "share_of_its_oxygens_on_Si": 0.37, "share_of_its_oxygens_on_Hf": 0.73}}, "Si_O_Si_bridges": 41, "oxygens_on_one_Si": 14, "O_O_bonds": 0}, "structure_from_the_learned_potentials": {"cell_angstrom": [10.5, 10.5, 29.0], "elements": "O O O O O Si Si Si Si O Si Si O O O O O O O O Si Si O O Si Si O O O O Si O O Si Si O O Si O O Si Si Si Si O Si O O O O O O Si Si O O O Si O O O O O Si O O O O O Si O O Hf O Hf Hf Hf Hf O O O O O O O O O O O Hf O O O O O O O O O O O O O O Hf Hf Hf O O O O O Hf Hf Hf O O O O O Hf Hf Hf Hf Hf Hf O Hf O Hf Hf O O O O O Hf Hf O O Hf O O O O In In In O In O O In O O In O O O O O O In In", "tags": "01101001111001001110010101100011110000111111101110000111000000000011100122111121112121122122212112121221121221212121121212212222112211112122211211111111111111111111", "positions_angstrom": [[1.5, 6.109, 8.73], [0.184, 2.877, 10.435], [8.54, 7.371, 12.083], [9.453, 1.032, 5.403], [8.712, 7.884, 15.293], [4.208, 8.184, 6.408], [9.647, 2.476, 6.198], [7.61, 6.041, 12.103], [10.08, 7.925, 11.805], [4.141, 9.724, 11.221], [8.134, 4.67, 9.563], [3.072, 6.487, 8.597], [7.533, 4.379, 8.099], [9.213, 3.393, 19.641], [8.498, 3.562, 5.784], [2.8, 2.696, 7.722], [2.356, 1.592, 10.033], [4.311, 5.042, 17.579], [4.81, 8.901, 13.848], [9.347, 2.106, 7.761], [7.524, 4.675, 6.513], [2.356, 1.053, 16.388], [7.769, 8.031, 7.842], [2.342, 4.18, 10.964], [6.704, 9.218, 7.872], [0.011, 6.645, 9.045], [8.287, 4.719, 12.878], [3.265, 4.152, 5.638], [8.193, 6.123, 6.128], [9.105, 8.671, 5.602], [1.674, 2.707, 10.98], [6.687, 2.57, 12.909], [9.151, 0.767, 9.938], [6.229, 1.054, 12.591], [9.963, 10.041, 5.914], [0.976, 9.902, 5.395], [5.645, 8.907, 6.687], [2.952, 1.328, 8.587], [6.133, 0.836, 10.968], [1.751, 1.996, 12.436], [8.17, 3.131, 13.275], [4.0, 9.919, 12.841], [9.275, 2.183, 10.742], [3.473, 5.282, 11.407], [9.586, 5.362, 9.396], [2.338, 2.895, 6.165], [10.295, 9.423, 12.326], [3.688, 6.272, 10.126], [7.262, 5.601, 10.568], [3.351, 7.867, 7.761], [0.69, 3.065, 6.033], [9.98, 10.101, 7.537], [4.397, 5.188, 6.276], [5.143, 10.396, 10.079], [5.916, 9.201, 9.306], [3.256, 6.369, 12.634], [5.934, 4.643, 6.073], [2.359, 10.478, 6.01], [3.961, 5.355, 7.844], [3.424, 9.337, 5.588], [2.252, 0.192, 7.642], [2.692, 1.472, 5.415], [4.458, 0.77, 8.85], [8.807, 7.499, 6.735], [10.143, 7.243, 7.598], [4.354, 6.725, 5.661], [10.372, 7.782, 10.182], [8.146, 3.214, 10.266], [4.468, 4.333, 12.339], [9.003, 0.622, 8.318], [7.481, 0.161, 7.888], [2.514, 9.738, 13.472], [3.939, 5.005, 23.176], [5.089, 3.254, 23.601], [7.97, 8.288, 19.465], [1.681, 6.232, 13.921], [7.959, 5.057, 19.47], [0.294, 6.602, 18.497], [10.339, 3.264, 23.605], [1.529, 10.241, 19.969], [6.845, 10.214, 16.089], [1.412, 4.908, 18.217], [2.647, 3.262, 23.552], [1.313, 2.934, 19.942], [5.41, 5.005, 21.787], [1.618, 1.793, 17.666], [3.935, 2.96, 19.155], [5.408, 8.507, 21.785], [10.336, 10.263, 23.6], [5.604, 10.195, 17.751], [7.894, 10.261, 23.55], [7.936, 8.511, 21.593], [5.41, 1.508, 21.782], [4.03, 10.262, 19.175], [2.644, 10.259, 23.548], [1.824, 10.027, 16.31], [1.999, 1.681, 14.964], [2.688, 1.514, 21.593], [6.561, 8.369, 18.066], [2.686, 8.512, 21.588], [9.163, 1.757, 17.739], [5.086, 10.258, 23.597], [5.084, 6.756, 23.6], [6.718, 3.389, 19.935], [4.854, 5.643, 14.084], [1.274, 10.264, 22.075], [2.724, 1.42, 19.506], [7.937, 5.01, 21.595], [10.335, 6.76, 23.601], [6.923, 5.524, 17.768], [7.892, 6.764, 23.551], [6.388, 1.729, 17.794], [6.528, 3.258, 22.075], [7.8, 1.814, 19.326], [1.278, 3.264, 22.077], [4.407, 8.687, 16.937], [6.761, 6.737, 20.02], [7.939, 1.513, 21.594], [7.157, 10.322, 19.624], [7.896, 3.261, 23.552], [5.239, 6.818, 17.546], [3.937, 8.507, 23.173], [9.187, 8.51, 23.178], [10.426, 8.914, 16.254], [6.524, 6.757, 22.076], [9.19, 5.01, 23.179], [2.643, 6.762, 23.544], [3.942, 1.507, 23.176], [9.269, 6.631, 19.814], [0.182, 3.265, 18.303], [6.525, 10.259, 22.075], [0.159, 8.512, 21.788], [4.013, 7.038, 19.196], [3.964, 1.13, 16.737], [4.613, 0.966, 13.112], [0.998, 7.66, 15.236], [9.191, 1.513, 23.18], [2.682, 8.578, 19.405], [0.16, 1.516, 21.789], [2.688, 5.007, 21.591], [1.273, 6.761, 22.072], [9.486, 5.111, 17.566], [6.126, 6.675, 15.535], [0.158, 5.012, 21.786], [1.52, 6.872, 20.039], [4.866, 3.111, 17.168], [0.7, 0.402, 13.447], [8.135, 6.154, 16.222], [1.443, 8.12, 17.843], [8.276, 1.191, 15.881], [9.183, 2.114, 12.394], [1.776, 4.368, 14.116], [3.232, 2.912, 13.772], [4.741, 3.806, 15.045], [7.139, 10.464, 13.323], [3.201, 4.983, 19.413], [0.48, 6.778, 12.494], [3.433, 6.603, 15.134], [9.38, 8.269, 17.906], [8.45, 2.954, 14.853], [9.918, 0.04, 15.16], [6.315, 6.478, 12.948], [3.117, 8.649, 15.333], [6.875, 8.735, 14.491]]}, "structure_after_r2SCAN": {"cell_angstrom": [10.5, 10.5, 29.0], "elements": "O O O O O Si Si Si Si O Si Si O O O O O O O O Si Si O O Si Si O O O O Si O O Si Si O O Si O O Si Si Si Si O Si O O O O O O Si Si O O O Si O O O O O Si O O O O O Si O O Hf O Hf Hf Hf Hf O O O O O O O O O O O Hf O O O O O O O O O O O O O O Hf Hf Hf O O O O O Hf Hf Hf O O O O O Hf Hf Hf Hf Hf Hf O Hf O Hf Hf O O O O O Hf Hf O O Hf O O O O In In In O In O O In O O In O O O O O O In In", "tags": "01101001111001001110010101100011110000111111101110000111000000000011100122111121112121122122212112121221121221212121121212212222112211112122211211111111111111111111", "positions_angstrom": [[1.5, 6.109, 8.73], [0.145, 2.908, 10.32], [8.443, 7.458, 11.974], [9.453, 1.032, 5.403], [8.554, 7.956, 15.138], [4.208, 8.184, 6.408], [9.647, 2.476, 6.198], [7.538, 6.115, 12.014], [10.008, 7.962, 11.745], [4.095, 9.77, 11.151], [8.118, 4.701, 9.553], [3.072, 6.487, 8.597], [7.533, 4.379, 8.099], [8.955, 3.51, 19.42], [8.498, 3.562, 5.784], [2.8, 2.696, 7.722], [2.331, 1.597, 10.016], [4.059, 5.15, 17.409], [4.713, 8.979, 13.743], [9.347, 2.106, 7.761], [7.524, 4.675, 6.513], [2.169, 1.143, 16.243], [7.769, 8.031, 7.842], [2.291, 4.23, 10.852], [6.704, 9.218, 7.872], [0.012, 6.657, 9.043], [8.256, 4.815, 12.788], [3.265, 4.152, 5.638], [8.193, 6.123, 6.128], [9.105, 8.671, 5.602], [1.626, 2.758, 10.886], [6.645, 2.677, 12.772], [9.134, 0.782, 9.936], [6.184, 1.15, 12.526], [9.963, 10.041, 5.914], [0.976, 9.902, 5.395], [5.645, 8.907, 6.687], [2.952, 1.328, 8.587], [6.144, 0.83, 10.927], [1.662, 2.099, 12.354], [8.121, 3.23, 13.178], [3.924, 10.012, 12.752], [9.252, 2.22, 10.697], [3.413, 5.309, 11.348], [9.574, 5.388, 9.419], [2.338, 2.895, 6.165], [10.248, 9.446, 12.281], [3.7, 6.321, 10.109], [7.195, 5.642, 10.491], [3.351, 7.867, 7.761], [0.69, 3.065, 6.033], [9.98, 10.101, 7.537], [4.397, 5.188, 6.276], [5.146, 10.394, 10.049], [5.916, 9.186, 9.302], [3.132, 6.382, 12.57], [5.934, 4.643, 6.073], [2.359, 10.478, 6.01], [3.961, 5.355, 7.844], [3.424, 9.337, 5.588], [2.252, 0.192, 7.642], [2.692, 1.472, 5.415], [4.458, 0.77, 8.85], [8.807, 7.499, 6.735], [10.143, 7.243, 7.598], [4.354, 6.725, 5.661], [10.366, 7.83, 10.136], [8.11, 3.247, 10.261], [4.392, 4.364, 12.274], [9.003, 0.622, 8.318], [7.481, 0.161, 7.888], [2.429, 9.872, 13.351], [3.643, 5.107, 22.963], [4.793, 3.356, 23.388], [7.724, 8.382, 19.266], [1.553, 6.272, 13.856], [7.673, 5.139, 19.273], [0.025, 6.694, 18.306], [10.043, 3.366, 23.392], [1.235, 10.345, 19.746], [6.648, 10.295, 15.993], [1.162, 5.004, 18.042], [2.351, 3.364, 23.339], [1.034, 3.024, 19.738], [5.113, 5.107, 21.574], [1.387, 1.903, 17.472], [3.677, 3.066, 18.997], [5.112, 8.609, 21.571], [10.039, 10.365, 23.387], [5.376, 10.3, 17.621], [7.597, 10.363, 23.337], [7.639, 8.613, 21.38], [5.114, 1.61, 21.569], [3.768, 10.365, 19.032], [2.348, 10.36, 23.334], [1.644, 10.122, 16.17], [1.852, 1.756, 14.811], [2.392, 1.616, 21.379], [6.327, 8.462, 17.88], [2.39, 8.614, 21.375], [8.943, 1.806, 17.575], [4.79, 10.359, 23.384], [4.788, 6.857, 23.386], [6.454, 3.478, 19.723], [4.735, 5.735, 14.001], [0.978, 10.365, 21.861], [2.469, 1.519, 19.313], [7.641, 5.111, 21.382], [10.039, 6.862, 23.388], [6.668, 5.569, 17.556], [7.596, 6.866, 23.337], [6.177, 1.823, 17.624], [6.232, 3.36, 21.862], [7.57, 1.906, 19.14], [0.981, 3.366, 21.863], [4.152, 8.794, 16.828], [6.472, 6.828, 19.789], [7.643, 1.615, 21.381], [6.875, 10.418, 19.432], [7.6, 3.363, 23.339], [4.992, 6.922, 17.417], [3.641, 8.608, 22.96], [8.891, 8.612, 22.965], [10.236, 8.998, 16.09], [6.227, 6.859, 21.863], [8.894, 5.112, 22.966], [2.347, 6.864, 23.33], [3.646, 1.609, 22.963], [8.989, 6.706, 19.604], [-0.068, 3.356, 18.092], [6.229, 10.361, 21.862], [-0.138, 8.614, 21.575], [3.74, 7.142, 19.037], [3.763, 1.238, 16.626], [4.562, 1.051, 13.012], [0.836, 7.768, 15.059], [8.895, 1.614, 22.966], [2.415, 8.694, 19.196], [-0.136, 1.618, 21.576], [2.392, 5.109, 21.377], [0.976, 6.863, 21.859], [9.268, 5.196, 17.329], [5.944, 6.816, 15.399], [-0.138, 5.113, 21.573], [1.236, 6.99, 19.835], [4.694, 3.237, 17.062], [0.578, 0.511, 13.348], [7.923, 6.21, 16.031], [1.184, 8.201, 17.641], [8.077, 1.257, 15.696], [9.172, 2.194, 12.353], [1.677, 4.419, 14.12], [3.136, 2.987, 13.689], [4.641, 3.898, 14.943], [7.104, 10.63, 13.348], [2.929, 5.085, 19.225], [0.343, 6.751, 12.413], [3.302, 6.701, 15.046], [9.144, 8.398, 17.738], [8.341, 3.068, 14.764], [9.766, 0.151, 15.035], [6.225, 6.504, 12.85], [2.928, 8.744, 15.182], [6.737, 8.831, 14.41]]}, "run_times": ["melt and quench of 2 cells with the learned potential PET-MAD, 64 runs (164 atoms): 2,241 to 4,167 s each on 4 vCPUs (AMD EPYC, Intel Xeon).", "r²SCAN relaxation, 127 runs (164 atoms): 98 to 1,196 s each on 16 vCPUs (AMD EPYC, Intel Xeon).", "HSE06 single point, 4 runs (164 atoms): 420 to 508 s each on 16 vCPUs (AMD EPYC)."]}